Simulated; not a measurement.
{"formula": "GeSi", "space_group": "P-6m2", "property": "band gap", "method": {"name": "HSE06, without phonons or spin–orbit coupling, but for the values that name the coupling", "program": "dft"}, "notes": ["HSE06's band edges were sought on its k-mesh, at points where the ground state's bands lie at or near their edges, and where its own levels pointed to a narrower gap. So a place that symmetry doesn't fix is usually taken from those bands, and is only rough.", "In our tests on 16 gaps under 4 eV, HSE06 with the coupling was 0.2 eV narrower than measured on average, and it can be 1 eV narrower in an ionic crystal.", "Coordinates of k are in the reciprocal axes of the conventional cell."], "caution": "The crystal's structure or ground state is in some doubt; see the notes after the results.", "structure": {"cell": {"a": 3.907, "c": 6.454}, "sites": [["Ge", "2g", 0, 0, 0.191], ["Si", "2h", "1/3", "2/3", 0.3166]], "relaxed_in": "r²SCAN", "starting_structure": "a calculated one from the Alexandria database"}, "values": {"band_gap_eV": 0.9, "gap_type": "indirect", "valence_top_at": "Γ", "conduction_bottom_at": "near k = (0.5, 0, 0.41)", "least_direct_gap_eV": 1.12, "least_direct_gap_at": "Γ", "band_gap_with_spin_orbit_eV": 0.84}, "measured": ["Measured on Si0.5Ge0.5 (alloy, amorphous): optical gap 1.43 eV (film, hydrogenated a-Si,Ge:H, about 50 at.% Ge, magnetron sputtered, Tauc plot)."], "ground_state": {"method": "r²SCAN", "program": "dft", "energy_above_hull_meV_per_atom": 24, "band_gap_eV": 0.56, "magnetic_order": "none"}, "notes_on_the_results": {"notes": ["The gap with spin–orbit coupling is HSE06's, less the 0.06 eV that the coupling takes from the gap in r²SCAN on this structure.", "The remaining notes are on the crystal's structure and ground state.", "Another structure of this formula, one from the Materials Project in space group P2_1, lies 16 meV per atom below the crystal."], "on_the_method": {"known_error": "In our tests on 27 semiconductors to which it gave under 1 eV, HSE06 missed the measured gap by 0.2 eV on average."}}, "run_times": {"this_property": ["HSE06 single point with band energies (4 atoms, 245 k-points, bands at 3 k-points): 12 s on 16 vCPUs (AMD EPYC).", "r²SCAN+SOC single point with band energies (4 atoms, 245 k-points, with a search for the band edges over many further k-points): 7 s on 16 vCPUs (AMD EPYC).", "Together these used 5.1 vCPU-minutes.", "Of these, the runs added for a study of the band edges with spin–orbit coupling (methods run: r²SCAN+SOC) used 1.9 vCPU-minutes.", "A calculation may also rest on runs that weren't added for it."]}}